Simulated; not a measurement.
{"material": "amorphous Al₀.₈Mg₀.₂O₁.₄ on GaN", "family": "amorphous insulators on GaN and silicon carbide", "design": {"channel": "GaN", "host": "Al", "guest": "Mg", "share": 0.2, "nitrogen": 0}, "what": "one periodic stack of amorphous Al₀.₈Mg₀.₂O₁.₄ and GaN(0001), with two interfaces", "formula": "Al44Ga120Mg11H18N120O86", "method": "Quenched from the melt with the learned potential PET-MAD, and partly relaxed in r²SCAN with the channel's inner planes held. The barriers use this stack's line-up, HSE06 edges for the channel, and dielectric-dependent PBE0 edges for the vibrating glass. The channel is two mirrored halves, whose backs are capped with hydrogen and face each other across a gap.", "check_against_measurements": {"summary": "Barriers for holes were compared with 18 photoemission values from three groups, mostly of simple oxides on GaN. A change of insulator within one group's values was 0.63 eV off, against 1.03 eV for predicting no change, but among the metal oxides alone it was hardly better than predicting no change. Barriers for electrons failed the same check (1.6 eV off, no better than no change), and oxynitrides, the interface's own dipole and the other properties are unchecked.", "properties": {"barrier for holes": {"bar": "missed, with an error in a change of 0.63 eV, where 0.5 was allowed and predicting no change gives 1.03", "least_change_taken_as_resolved": "0.65 eV"}}, "failed": {"barrier for electrons": "an error in a change of 1.63 eV, against a bar of 0.50 and 1.60 for predicting no change"}}, "known_limit": "Against 12 measured cases on GaN and SiC, ten of this method's conduction edges were within about 0.8 eV, as often high as low. MgO's was about 3 eV too low, and that of an oxide of Al and Ti 1.5 eV too high. So a change in the barrier for electrons between insulators was no better than predicting none.", "caveats": ["By our own rule, a cell is partly crystallised if its cations' strongest Bragg peak is over half a perfect crystal's. Glassy ones have 0.15 to 0.4 of it, and some lie between.", "The hybrid's gaps of these glasses can miss those of real films by about 2 eV either way. Silica's is 9.9 eV against a measured 8.9 (Afanas'ev and Stesmans, 2000), and MgO's barriers on GaN are 2.3 eV for holes and 0.1 for electrons, against a measured 1.2 and 2.8 (Supardan and colleagues, 2019)."], "against_photoemission": "This very pair wasn't compared. In the check's Al₂O₃ on GaN, the insulator's conduction edge over the channel's valence edge is 0.13 eV above the median of 3 series of measurements (whose values span 0.8 eV), and the barrier for holes is within 0.1 eV of the median of 2 series of measurements (whose values span 0.8 eV). This design may miss by another amount.", "quench_ps": 13.8, "partly_crystallised": false, "strongest_bragg_peak_of_the_cations": 0.177, "barriers_ev": {"electrons": 2.264, "holes": 1.565}, "r2scan_gap_at_one_k_point_ev": 2.177, "largest_force_left_ev_angstrom": 0.023, "structure_from_learned_potential": {"lattice_angstrom": [[9.567, 5.524, 0.0], [-9.567, 5.524, 0.0], [0.0, 0.0, 45.795]], "sites_fractional": [["Ga", 0.9965, 0.5039, 0.6118], ["Ga", 0.1675, 0.8375, 0.6097], ["Ga", 0.9989, 0.004, 0.6119], ["Ga", 0.1684, 0.3397, 0.6106], ["Ga", 0.3374, 0.6729, 0.6136], ["Ga", 0.332, 0.1701, 0.6125], ["Ga", 0.5012, 0.5021, 0.6086], ["Ga", 0.6668, 0.8379, 0.6114], ["Ga", 0.5068, 0.009, 0.6183], ["Ga", 0.6574, 0.3215, 0.6182], ["Ga", 0.8349, 0.6689, 0.6088], ["Ga", 0.8411, 0.1687, 0.6141], ["N", 0.1673, 0.6683, 0.5995], ["N", 0.3384, 0.0052, 0.5993], ["N", 0.1654, 0.1706, 0.5988], ["N", 0.3352, 0.5055, 0.5977], ["N", 0.4993, 0.8391, 0.5993], ["N", 0.5017, 0.3332, 0.5993], ["N", 0.668, 0.6704, 0.5975], ["N", 0.836, 0.004, 0.598], ["N", 0.6761, 0.1672, 0.5994], ["N", 0.8262, 0.4953, 0.5995], ["N", 0.0003, 0.838, 0.5972], ["N", 0.0013, 0.3388, 0.5986], ["Ga", 0.1672, 0.6664, 0.556], ["Ga", 0.3362, 0.0014, 0.5566], ["Ga", 0.1668, 0.1669, 0.5558], ["Ga", 0.3333, 0.5012, 0.5553], ["Ga", 0.4996, 0.8353, 0.5568], ["Ga", 0.5014, 0.3323, 0.5563], ["Ga", 0.6669, 0.668, 0.555], ["Ga", 0.8336, 0.0013, 0.5557], ["Ga", 0.6676, 0.1661, 0.5571], ["Ga", 0.8311, 0.4972, 0.5563], ["Ga", 0.0002, 0.8345, 0.5549], ["Ga", 0.9989, 0.333, 0.5559], ["N", 0.0, 0.5, 0.542], ["N", 0.1667, 0.8333, 0.542], ["N", 0.0, 0.0, 0.542], ["N", 0.1667, 0.3333, 0.542], ["N", 0.3333, 0.6667, 0.542], ["N", 0.3333, 0.1667, 0.542], ["N", 0.5, 0.5, 0.542], ["N", 0.6667, 0.8333, 0.542], ["N", 0.5, 0.0, 0.542], ["N", 0.6667, 0.3333, 0.542], ["N", 0.8333, 0.6667, 0.542], ["N", 0.8333, 0.1667, 0.542], ["Ga", 0.0, 0.5, 0.4993], ["Ga", 0.1667, 0.8333, 0.4993], ["Ga", 0.0, 0.0, 0.4993], ["Ga", 0.1667, 0.3333, 0.4993], ["Ga", 0.3333, 0.6667, 0.4993], ["Ga", 0.3333, 0.1667, 0.4993], ["Ga", 0.5, 0.5, 0.4993], ["Ga", 0.6667, 0.8333, 0.4993], ["Ga", 0.5, 0.0, 0.4993], ["Ga", 0.6667, 0.3333, 0.4993], ["Ga", 0.8333, 0.6667, 0.4993], ["Ga", 0.8333, 0.1667, 0.4993], ["N", 0.1667, 0.6667, 0.4853], ["N", 0.3333, 1.0, 0.4853], ["N", 0.1667, 0.1667, 0.4853], ["N", 0.3333, 0.5, 0.4853], ["N", 0.5, 0.8333, 0.4853], ["N", 0.5, 0.3333, 0.4853], ["N", 0.6667, 0.6667, 0.4853], ["N", 0.8333, 1.0, 0.4853], ["N", 0.6667, 0.1667, 0.4853], ["N", 0.8333, 0.5, 0.4853], ["N", 0.0, 0.8333, 0.4853], ["N", 1.0, 0.3333, 0.4853], ["Ga", 0.1667, 0.6667, 0.4425], ["Ga", 0.3333, 1.0, 0.4425], ["Ga", 0.1667, 0.1667, 0.4425], ["Ga", 0.3333, 0.5, 0.4425], ["Ga", 0.5, 0.8333, 0.4425], ["Ga", 0.5, 0.3333, 0.4425], ["Ga", 0.6667, 0.6667, 0.4425], ["Ga", 0.8333, 1.0, 0.4425], ["Ga", 0.6667, 0.1667, 0.4425], ["Ga", 0.8333, 0.5, 0.4425], ["Ga", 0.0, 0.8333, 0.4425], ["Ga", 1.0, 0.3333, 0.4425], ["N", 0.0, 0.5, 0.4286], ["N", 0.1667, 0.8333, 0.4286], ["N", 0.0, 0.0, 0.4286], ["N", 0.1667, 0.3333, 0.4286], ["N", 0.3333, 0.6667, 0.4286], ["N", 0.3333, 0.1667, 0.4286], ["N", 0.5, 0.5, 0.4286], ["N", 0.6667, 0.8333, 0.4286], ["N", 0.5, 0.0, 0.4286], ["N", 0.6667, 0.3333, 0.4286], ["N", 0.8333, 0.6667, 0.4286], ["N", 0.8333, 0.1667, 0.4286], ["Ga", 0.0, 0.5, 0.3858], ["Ga", 0.1667, 0.8333, 0.3858], ["Ga", 0.0, 0.0, 0.3858], ["Ga", 0.1667, 0.3333, 0.3858], ["Ga", 0.3333, 0.6667, 0.3858], ["Ga", 0.3333, 0.1667, 0.3858], ["Ga", 0.5, 0.5, 0.3858], ["Ga", 0.6667, 0.8333, 0.3858], ["Ga", 0.5, 0.0, 0.3858], ["Ga", 0.6667, 0.3333, 0.3858], ["Ga", 0.8333, 0.6667, 0.3858], ["Ga", 0.8333, 0.1667, 0.3858], ["N", 0.1667, 0.6667, 0.3719], ["N", 0.3333, 1.0, 0.3719], ["N", 0.1667, 0.1667, 0.3719], ["N", 0.3333, 0.5, 0.3719], ["N", 0.5, 0.8333, 0.3719], ["N", 0.5, 0.3333, 0.3719], ["N", 0.6667, 0.6667, 0.3719], ["N", 0.8333, 1.0, 0.3719], ["N", 0.6667, 0.1667, 0.3719], ["N", 0.8333, 0.5, 0.3719], ["N", 0.0, 0.8333, 0.3719], ["N", 1.0, 0.3333, 0.3719], ["H", 0.3333, 1.0, 0.3496], ["H", 0.1667, 0.1667, 0.3496], ["H", 0.3333, 0.5, 0.3496], ["H", 0.5, 0.8333, 0.3496], ["H", 0.6667, 0.6667, 0.3496], ["H", 0.6667, 0.1667, 0.3496], ["H", 0.8333, 0.5, 0.3496], ["H", 0.0, 0.8333, 0.3496], ["H", 1.0, 0.3333, 0.3496], ["Ga", 0.002, 0.4988, 0.9995], ["Ga", 0.17, 0.8292, 0.9982], ["Ga", 0.9968, 0.9994, 0.0017], ["Ga", 0.1635, 0.3331, 0.0035], ["Ga", 0.339, 0.6691, 0.9997], ["Ga", 0.3296, 0.1645, 0.0011], ["Ga", 0.496, 0.4913, 0.9999], ["Ga", 0.6677, 0.8306, 0.0015], ["Ga", 0.498, 0.0007, 0.0016], ["Ga", 0.6674, 0.3341, 0.0019], ["Ga", 0.8399, 0.6639, 0.9967], ["Ga", 0.8275, 0.165, 0.0018], ["N", 0.1709, 0.6651, 0.0141], ["N", 0.3289, 0.9973, 0.0139], ["N", 0.1632, 0.1646, 0.0154], ["N", 0.3346, 0.5014, 0.0141], ["N", 0.5019, 0.8343, 0.0141], ["N", 0.4971, 0.328, 0.0151], ["N", 0.6688, 0.6612, 0.0121], ["N", 0.8313, 0.9986, 0.015], ["N", 0.6629, 0.1652, 0.0156], ["N", 0.837, 0.5011, 0.0141], ["N", 0.0022, 0.8328, 0.0119], ["N", 0.9945, 0.3309, 0.0147], ["Ga", 0.1673, 0.6665, 0.0565], ["Ga", 0.3321, 0.9993, 0.0567], ["Ga", 0.1664, 0.1661, 0.0575], ["Ga", 0.3344, 0.5011, 0.0569], ["Ga", 0.5, 0.8333, 0.057], ["Ga", 0.4996, 0.3326, 0.0572], ["Ga", 0.6677, 0.6653, 0.0559], ["Ga", 0.8332, 0.0001, 0.0574], ["Ga", 0.6661, 0.1666, 0.0576], ["Ga", 0.8344, 0.5008, 0.0565], ["Ga", 0.0003, 0.8324, 0.0558], ["Ga", 0.9988, 0.3336, 0.0572], ["N", 0.0, 0.5, 0.0707], ["N", 0.1667, 0.8333, 0.0707], ["N", 0.0, 0.0, 0.0707], ["N", 0.1667, 0.3333, 0.0707], ["N", 0.3333, 0.6667, 0.0707], ["N", 0.3333, 0.1667, 0.0707], ["N", 0.5, 0.5, 0.0707], ["N", 0.6667, 0.8333, 0.0707], ["N", 0.5, 0.0, 0.0707], ["N", 0.6667, 0.3333, 0.0707], ["N", 0.8333, 0.6667, 0.0707], ["N", 0.8333, 0.1667, 0.0707], ["Ga", 0.0, 0.5, 0.1134], ["Ga", 0.1667, 0.8333, 0.1134], ["Ga", 0.0, 0.0, 0.1134], ["Ga", 0.1667, 0.3333, 0.1134], ["Ga", 0.3333, 0.6667, 0.1134], ["Ga", 0.3333, 0.1667, 0.1134], ["Ga", 0.5, 0.5, 0.1134], ["Ga", 0.6667, 0.8333, 0.1134], ["Ga", 0.5, 0.0, 0.1134], ["Ga", 0.6667, 0.3333, 0.1134], ["Ga", 0.8333, 0.6667, 0.1134], ["Ga", 0.8333, 0.1667, 0.1134], ["N", 0.1667, 0.6667, 0.1274], ["N", 0.3333, 1.0, 0.1274], ["N", 0.1667, 0.1667, 0.1274], ["N", 0.3333, 0.5, 0.1274], ["N", 0.5, 0.8333, 0.1274], ["N", 0.5, 0.3333, 0.1274], ["N", 0.6667, 0.6667, 0.1274], ["N", 0.8333, 1.0, 0.1274], ["N", 0.6667, 0.1667, 0.1274], ["N", 0.8333, 0.5, 0.1274], ["N", 0.0, 0.8333, 0.1274], ["N", 1.0, 0.3333, 0.1274], ["Ga", 0.1667, 0.6667, 0.1701], ["Ga", 0.3333, 1.0, 0.1701], ["Ga", 0.1667, 0.1667, 0.1701], ["Ga", 0.3333, 0.5, 0.1701], ["Ga", 0.5, 0.8333, 0.1701], ["Ga", 0.5, 0.3333, 0.1701], ["Ga", 0.6667, 0.6667, 0.1701], ["Ga", 0.8333, 1.0, 0.1701], ["Ga", 0.6667, 0.1667, 0.1701], ["Ga", 0.8333, 0.5, 0.1701], ["Ga", 0.0, 0.8333, 0.1701], ["Ga", 1.0, 0.3333, 0.1701], ["N", 0.0, 0.5, 0.1841], ["N", 0.1667, 0.8333, 0.1841], ["N", 0.0, 0.0, 0.1841], ["N", 0.1667, 0.3333, 0.1841], ["N", 0.3333, 0.6667, 0.1841], ["N", 0.3333, 0.1667, 0.1841], ["N", 0.5, 0.5, 0.1841], ["N", 0.6667, 0.8333, 0.1841], ["N", 0.5, 0.0, 0.1841], ["N", 0.6667, 0.3333, 0.1841], ["N", 0.8333, 0.6667, 0.1841], ["N", 0.8333, 0.1667, 0.1841], ["Ga", 0.0, 0.5, 0.2269], ["Ga", 0.1667, 0.8333, 0.2269], ["Ga", 0.0, 0.0, 0.2269], ["Ga", 0.1667, 0.3333, 0.2269], ["Ga", 0.3333, 0.6667, 0.2269], ["Ga", 0.3333, 0.1667, 0.2269], ["Ga", 0.5, 0.5, 0.2269], ["Ga", 0.6667, 0.8333, 0.2269], ["Ga", 0.5, 0.0, 0.2269], ["Ga", 0.6667, 0.3333, 0.2269], ["Ga", 0.8333, 0.6667, 0.2269], ["Ga", 0.8333, 0.1667, 0.2269], ["N", 0.1667, 0.6667, 0.2408], ["N", 0.3333, 1.0, 0.2408], ["N", 0.1667, 0.1667, 0.2408], ["N", 0.3333, 0.5, 0.2408], ["N", 0.5, 0.8333, 0.2408], ["N", 0.5, 0.3333, 0.2408], ["N", 0.6667, 0.6667, 0.2408], ["N", 0.8333, 1.0, 0.2408], ["N", 0.6667, 0.1667, 0.2408], ["N", 0.8333, 0.5, 0.2408], ["N", 0.0, 0.8333, 0.2408], ["N", 1.0, 0.3333, 0.2408], ["H", 0.3333, 1.0, 0.2631], ["H", 0.1667, 0.1667, 0.2631], ["H", 0.3333, 0.5, 0.2631], ["H", 0.5, 0.8333, 0.2631], ["H", 0.6667, 0.6667, 0.2631], ["H", 0.6667, 0.1667, 0.2631], ["H", 0.8333, 0.5, 0.2631], ["H", 0.0, 0.8333, 0.2631], ["H", 1.0, 0.3333, 0.2631], ["Al", 0.3478, 0.4962, 0.6659], ["Al", 0.8916, 0.2676, 0.8523], ["O", 0.7611, 0.0747, 0.8545], ["O", 0.2379, 0.5297, 0.8067], ["Al", 0.8907, 0.5257, 0.8722], ["Al", 0.6236, 0.2256, 0.6841], ["O", 0.0986, 0.1809, 0.7014], ["O", 0.7597, 0.6942, 0.7996], ["O", 0.2343, 0.7609, 0.7001], ["Al", 0.6883, 0.6405, 0.8869], ["O", 0.2318, 0.2542, 0.9159], ["Mg", 0.896, 0.0141, 0.8704], ["O", 0.5023, 0.2757, 0.8587], ["O", 0.6292, 0.9205, 0.7576], ["O", 0.4341, 0.1467, 0.8059], ["O", 0.503, 0.7713, 0.7031], ["Al", 0.1939, 0.3343, 0.8861], ["Al", 0.1736, 0.3509, 0.7181], ["Mg", 0.656, 0.0236, 0.8923], ["O", 0.5627, 0.2112, 0.7544], ["O", 0.9089, 0.1932, 0.6547], ["O", 0.5022, 0.2626, 0.705], ["O", 0.2755, 0.7131, 0.8591], ["Al", 0.0302, 0.0284, 0.8019], ["Al", 0.818, 0.0067, 0.9458], ["O", 0.6727, 0.8603, 0.6498], ["Al", 0.471, 0.4153, 0.8447], ["Al", 0.147, 0.5778, 0.8815], ["O", 0.0132, 0.8486, 0.7018], ["O", 0.1786, 0.2002, 0.8044], ["O", 0.5004, 0.0041, 0.8563], ["O", 0.8426, 0.6895, 0.65], ["O", 0.7821, 0.1348, 0.9619], ["Al", 0.8458, 0.1577, 0.7859], ["Al", 0.3747, 0.7785, 0.681], ["Mg", 0.2957, 0.2117, 0.6913], ["Mg", 0.3709, 0.4561, 0.7772], ["O", 0.2899, 0.1683, 0.9614], ["O", 0.2784, 0.7164, 0.7652], ["Mg", 0.1481, 0.3377, 0.8264], ["O", 0.7515, 0.5193, 0.8954], ["Al", 0.4422, 0.0793, 0.7274], ["Al", 0.3315, 0.8839, 0.8725], ["Mg", 0.5859, 0.6504, 0.732], ["Al", 0.3052, 0.9907, 0.6632], ["O", 0.307, 0.3828, 0.8565], ["O", 0.0644, 0.4092, 0.7042], ["O", 0.3412, 0.4208, 0.7002], ["O", 0.3146, 0.9546, 0.7504], ["Al", 0.8965, 0.7276, 0.7289], ["O", 0.9827, 0.0333, 0.9606], ["O", 0.9818, 0.4909, 0.6531], ["Al", 0.6299, 0.311, 0.8888], ["Al", 0.6506, 0.5172, 0.7907], ["O", 0.5067, 0.6624, 0.7697], ["O", 0.7786, 0.3365, 0.8662], ["Al", 0.1866, 0.828, 0.7748], ["Mg", 0.192, 0.4997, 0.9443], ["O", 0.6002, 0.6355, 0.9186], ["O", 0.7219, 0.4071, 0.7985], ["O", 0.4449, 0.8408, 0.809], ["Al", 0.2917, 0.1491, 0.7864], ["O", 0.0229, 0.4719, 0.8553], ["O", 0.61, 0.582, 0.8527], ["O", 0.3704, 0.6849, 0.9572], ["O", 0.8627, 0.5689, 0.7114], ["O", 0.9798, 0.9871, 0.6535], ["Al", 0.1397, 0.1765, 0.9487], ["Al", 0.67, 0.5761, 0.6653], ["O", 0.0286, 0.61, 0.9031], ["O", 0.6816, 0.8556, 0.8178], ["O", 0.1844, 0.7995, 0.9585], ["O", 0.5242, 0.3331, 0.915], ["Al", 0.1736, 0.8555, 0.7183], ["O", 0.6384, 0.1751, 0.9099], ["O", 0.3411, 0.6456, 0.6546], ["Al", 0.9457, 0.0871, 0.6796], ["O", 0.8295, 0.1973, 0.7491], ["O", 0.9577, 0.9287, 0.8334], ["O", 0.154, 0.3287, 0.9635], ["O", 0.288, 0.8684, 0.908], ["O", 0.5741, 0.1736, 0.6477], ["Mg", 0.6742, 0.5001, 0.9385], ["O", 0.6024, 0.4971, 0.7526], ["Al", 0.611, 0.2265, 0.7912], ["O", 0.8687, 0.6456, 0.9566], ["O", 0.9142, 0.6413, 0.8436], ["Mg", 0.9077, 0.3927, 0.7325], ["Al", 0.1651, 0.5333, 0.7707], ["Al", 0.9889, 0.8396, 0.6646], ["Al", 0.544, 0.7381, 0.9358], ["Al", 0.6462, 0.1689, 0.9473], ["O", 0.5018, 0.5138, 0.6497], ["O", 0.1797, 0.3746, 0.6511], ["O", 0.3435, 0.2536, 0.7547], ["O", 0.4086, 0.9146, 0.6545], ["O", 0.6711, 0.326, 0.9623], ["O", 0.7859, 0.779, 0.746], ["O", 0.8874, 0.0182, 0.7828], ["O", 0.5778, 0.0696, 0.7086], ["Al", 0.5139, 0.3302, 0.7403], ["Al", 0.8551, 0.4844, 0.679], ["O", 0.0324, 0.2347, 0.8676], ["O", 0.6934, 0.4306, 0.6605], ["O", 0.4799, 0.4239, 0.8064], ["O", 0.8278, 0.03, 0.9096], ["O", 0.992, 0.4868, 0.77], ["Al", 0.4615, 0.7935, 0.7716], ["Al", 0.0248, 0.3675, 0.6674], ["O", 0.2544, 0.9687, 0.8533], ["O", 0.4855, 0.4582, 0.9608], ["O", 0.2085, 0.4188, 0.7533], ["O", 0.0355, 0.5159, 0.9597], ["Al", 0.7656, 0.7654, 0.8356], ["Al", 0.372, 0.86, 0.9386], ["Al", 0.7308, 0.8317, 0.7786], ["O", 0.7936, 0.8074, 0.8739], ["O", 0.489, 0.0126, 0.961], ["Al", 0.616, 0.9718, 0.828], ["O", 0.1418, 0.8558, 0.6496], ["O", 0.0529, 0.7661, 0.7485], ["O", 0.6838, 0.8437, 0.961], ["O", 0.2939, 0.0247, 0.7008], ["Al", 0.6635, 0.8297, 0.6859], ["O", 0.5167, 0.8593, 0.917], ["O", 0.7916, 0.9938, 0.7018], ["Al", 0.7079, 0.0483, 0.7289], ["Al", 0.0253, 0.654, 0.9416], ["Mg", 0.072, 0.8333, 0.8351], ["O", 0.9472, 0.2711, 0.8145], ["Al", 0.2787, 0.6985, 0.8199], ["O", 0.7993, 0.3178, 0.6943], ["Al", 0.4199, 0.1069, 0.8433], ["Mg", 0.9348, 0.5313, 0.8082], ["O", 0.2049, 0.4858, 0.9027], ["O", 0.6805, 0.6804, 0.6941], ["Al", 0.396, 0.312, 0.9372], ["O", 0.3096, 0.1467, 0.652], ["O", 0.6755, 0.1159, 0.8019], ["O", 0.1498, 0.9686, 0.7903], ["O", 0.1429, 0.7334, 0.8089]]}, "structure_after_r2scan": {"lattice_angstrom": [[9.567, 5.524, 0.0], [-9.567, 5.524, 0.0], [0.0, 0.0, 45.795]], "sites_fractional": [["Ga", 0.9962, 0.503, 0.6119], ["Ga", 0.167, 0.8373, 0.6098], ["Ga", 0.9984, 0.0034, 0.6121], ["Ga", 0.1684, 0.3396, 0.6108], ["Ga", 0.3375, 0.6728, 0.6135], ["Ga", 0.3316, 0.1692, 0.613], ["Ga", 0.5008, 0.5016, 0.6088], ["Ga", 0.6661, 0.838, 0.6115], ["Ga", 0.5066, 0.0097, 0.6185], ["Ga", 0.6573, 0.3218, 0.6185], ["Ga", 0.8347, 0.669, 0.6088], ["Ga", 0.8408, 0.1685, 0.6142], ["N", 0.1669, 0.6681, 0.5996], ["N", 0.338, 0.005, 0.5992], ["N", 0.1652, 0.1703, 0.5989], ["N", 0.3352, 0.5053, 0.5976], ["N", 0.4988, 0.8392, 0.5992], ["N", 0.5011, 0.3326, 0.5994], ["N", 0.6676, 0.6703, 0.5975], ["N", 0.836, 0.0039, 0.5981], ["N", 0.6765, 0.1679, 0.5993], ["N", 0.8269, 0.4959, 0.5994], ["N", 0.0001, 0.8382, 0.597], ["N", 0.0014, 0.3385, 0.5986], ["Ga", 0.1671, 0.6664, 0.5562], ["Ga", 0.3362, 0.0015, 0.5567], ["Ga", 0.1667, 0.1669, 0.5561], ["Ga", 0.3333, 0.5012, 0.5554], ["Ga", 0.4995, 0.8354, 0.5569], ["Ga", 0.5013, 0.3321, 0.5565], ["Ga", 0.6668, 0.668, 0.5552], ["Ga", 0.8337, 0.0014, 0.5559], ["Ga", 0.6679, 0.1663, 0.5573], ["Ga", 0.8311, 0.4973, 0.5565], ["Ga", 0.0002, 0.8346, 0.555], ["Ga", 0.9989, 0.333, 0.5561], ["N", 0.0, 0.5, 0.542], ["N", 0.1667, 0.8333, 0.542], ["N", 0.0, 0.0, 0.542], ["N", 0.1667, 0.3333, 0.542], ["N", 0.3333, 0.6667, 0.542], ["N", 0.3333, 0.1667, 0.542], ["N", 0.5, 0.5, 0.542], ["N", 0.6667, 0.8333, 0.542], ["N", 0.5, 0.0, 0.542], ["N", 0.6667, 0.3333, 0.542], ["N", 0.8333, 0.6667, 0.542], ["N", 0.8333, 0.1667, 0.542], ["Ga", 0.0, 0.5, 0.4993], ["Ga", 0.1667, 0.8333, 0.4993], ["Ga", 0.0, 0.0, 0.4993], ["Ga", 0.1667, 0.3333, 0.4993], ["Ga", 0.3333, 0.6667, 0.4993], ["Ga", 0.3333, 0.1667, 0.4993], ["Ga", 0.5, 0.5, 0.4993], ["Ga", 0.6667, 0.8333, 0.4993], ["Ga", 0.5, 0.0, 0.4993], ["Ga", 0.6667, 0.3333, 0.4993], ["Ga", 0.8333, 0.6667, 0.4993], ["Ga", 0.8333, 0.1667, 0.4993], ["N", 0.1667, 0.6667, 0.4853], ["N", 0.3333, 1.0, 0.4853], ["N", 0.1667, 0.1667, 0.4853], ["N", 0.3333, 0.5, 0.4853], ["N", 0.5, 0.8333, 0.4853], ["N", 0.5, 0.3333, 0.4853], ["N", 0.6667, 0.6667, 0.4853], ["N", 0.8333, 1.0, 0.4853], ["N", 0.6667, 0.1667, 0.4853], ["N", 0.8333, 0.5, 0.4853], ["N", 0.0, 0.8333, 0.4853], ["N", 1.0, 0.3333, 0.4853], ["Ga", 0.1667, 0.6667, 0.4425], ["Ga", 0.3333, 1.0, 0.4425], ["Ga", 0.1667, 0.1667, 0.4425], ["Ga", 0.3333, 0.5, 0.4425], ["Ga", 0.5, 0.8333, 0.4425], ["Ga", 0.5, 0.3333, 0.4425], ["Ga", 0.6667, 0.6667, 0.4425], ["Ga", 0.8333, 1.0, 0.4425], ["Ga", 0.6667, 0.1667, 0.4425], ["Ga", 0.8333, 0.5, 0.4425], ["Ga", 0.0, 0.8333, 0.4425], ["Ga", 1.0, 0.3333, 0.4425], ["N", 0.0, 0.5, 0.4286], ["N", 0.1667, 0.8333, 0.4286], ["N", 0.0, 0.0, 0.4286], ["N", 0.1667, 0.3333, 0.4286], ["N", 0.3333, 0.6667, 0.4286], ["N", 0.3333, 0.1667, 0.4286], ["N", 0.5, 0.5, 0.4286], ["N", 0.6667, 0.8333, 0.4286], ["N", 0.5, 0.0, 0.4286], ["N", 0.6667, 0.3333, 0.4286], ["N", 0.8333, 0.6667, 0.4286], ["N", 0.8333, 0.1667, 0.4286], ["Ga", 0.0, 0.5, 0.3858], ["Ga", 0.1667, 0.8333, 0.3858], ["Ga", 0.0, 0.0, 0.3858], ["Ga", 0.1667, 0.3333, 0.3858], ["Ga", 0.3333, 0.6667, 0.3858], ["Ga", 0.3333, 0.1667, 0.3858], ["Ga", 0.5, 0.5, 0.3858], ["Ga", 0.6667, 0.8333, 0.3858], ["Ga", 0.5, 0.0, 0.3858], ["Ga", 0.6667, 0.3333, 0.3858], ["Ga", 0.8333, 0.6667, 0.3858], ["Ga", 0.8333, 0.1667, 0.3858], ["N", 0.1667, 0.6667, 0.3719], ["N", 0.3333, 1.0, 0.3719], ["N", 0.1667, 0.1667, 0.3719], ["N", 0.3333, 0.5, 0.3719], ["N", 0.5, 0.8333, 0.3719], ["N", 0.5, 0.3333, 0.3719], ["N", 0.6667, 0.6667, 0.3719], ["N", 0.8333, 1.0, 0.3719], ["N", 0.6667, 0.1667, 0.3719], ["N", 0.8333, 0.5, 0.3719], ["N", 0.0, 0.8333, 0.3719], ["N", 1.0, 0.3333, 0.3719], ["H", 0.3333, 1.0, 0.3496], ["H", 0.1667, 0.1667, 0.3496], ["H", 0.3333, 0.5, 0.3496], ["H", 0.5, 0.8333, 0.3496], ["H", 0.6667, 0.6667, 0.3496], ["H", 0.6667, 0.1667, 0.3496], ["H", 0.8333, 0.5, 0.3496], ["H", 0.0, 0.8333, 0.3496], ["H", 1.0, 0.3333, 0.3496], ["Ga", 0.0016, 0.4981, 0.9992], ["Ga", 0.1692, 0.8283, 0.9979], ["Ga", 0.9963, 0.9987, 0.0014], ["Ga", 0.1628, 0.3319, 0.003], ["Ga", 0.3379, 0.6682, 0.9992], ["Ga", 0.3291, 0.1638, 0.0008], ["Ga", 0.4953, 0.49, 0.9995], ["Ga", 0.6669, 0.8297, 0.0011], ["Ga", 0.4973, 0.9997, 0.0013], ["Ga", 0.667, 0.3331, 0.0015], ["Ga", 0.8393, 0.6629, 0.9964], ["Ga", 0.8268, 0.1641, 0.0014], ["N", 0.1704, 0.6645, 0.0141], ["N", 0.3285, 0.9967, 0.0138], ["N", 0.1628, 0.1638, 0.0153], ["N", 0.334, 0.5006, 0.0138], ["N", 0.5012, 0.8333, 0.0139], ["N", 0.4969, 0.3272, 0.015], ["N", 0.6682, 0.6604, 0.0119], ["N", 0.8308, 0.9979, 0.0148], ["N", 0.6625, 0.1641, 0.0155], ["N", 0.8365, 0.5002, 0.014], ["N", 0.0016, 0.8322, 0.0118], ["N", 0.994, 0.33, 0.0146], ["Ga", 0.1674, 0.6664, 0.0563], ["Ga", 0.332, 0.9993, 0.0565], ["Ga", 0.1663, 0.1661, 0.0574], ["Ga", 0.3342, 0.5011, 0.0566], ["Ga", 0.4998, 0.8331, 0.0567], ["Ga", 0.4996, 0.3325, 0.057], ["Ga", 0.6676, 0.6651, 0.0556], ["Ga", 0.8331, 0.0001, 0.0572], ["Ga", 0.666, 0.1665, 0.0574], ["Ga", 0.8343, 0.5007, 0.0563], ["Ga", 0.0002, 0.8323, 0.0557], ["Ga", 0.9986, 0.3335, 0.057], ["N", 0.0, 0.5, 0.0707], ["N", 0.1667, 0.8333, 0.0707], ["N", 0.0, 0.0, 0.0707], ["N", 0.1667, 0.3333, 0.0707], ["N", 0.3333, 0.6667, 0.0707], ["N", 0.3333, 0.1667, 0.0707], ["N", 0.5, 0.5, 0.0707], ["N", 0.6667, 0.8333, 0.0707], ["N", 0.5, 0.0, 0.0707], ["N", 0.6667, 0.3333, 0.0707], ["N", 0.8333, 0.6667, 0.0707], ["N", 0.8333, 0.1667, 0.0707], ["Ga", 0.0, 0.5, 0.1134], ["Ga", 0.1667, 0.8333, 0.1134], ["Ga", 0.0, 0.0, 0.1134], ["Ga", 0.1667, 0.3333, 0.1134], ["Ga", 0.3333, 0.6667, 0.1134], ["Ga", 0.3333, 0.1667, 0.1134], ["Ga", 0.5, 0.5, 0.1134], ["Ga", 0.6667, 0.8333, 0.1134], ["Ga", 0.5, 0.0, 0.1134], ["Ga", 0.6667, 0.3333, 0.1134], ["Ga", 0.8333, 0.6667, 0.1134], ["Ga", 0.8333, 0.1667, 0.1134], ["N", 0.1667, 0.6667, 0.1274], ["N", 0.3333, 1.0, 0.1274], ["N", 0.1667, 0.1667, 0.1274], ["N", 0.3333, 0.5, 0.1274], ["N", 0.5, 0.8333, 0.1274], ["N", 0.5, 0.3333, 0.1274], ["N", 0.6667, 0.6667, 0.1274], ["N", 0.8333, 1.0, 0.1274], ["N", 0.6667, 0.1667, 0.1274], ["N", 0.8333, 0.5, 0.1274], ["N", 0.0, 0.8333, 0.1274], ["N", 1.0, 0.3333, 0.1274], ["Ga", 0.1667, 0.6667, 0.1701], ["Ga", 0.3333, 1.0, 0.1701], ["Ga", 0.1667, 0.1667, 0.1701], ["Ga", 0.3333, 0.5, 0.1701], ["Ga", 0.5, 0.8333, 0.1701], ["Ga", 0.5, 0.3333, 0.1701], ["Ga", 0.6667, 0.6667, 0.1701], ["Ga", 0.8333, 1.0, 0.1701], ["Ga", 0.6667, 0.1667, 0.1701], ["Ga", 0.8333, 0.5, 0.1701], ["Ga", 0.0, 0.8333, 0.1701], ["Ga", 1.0, 0.3333, 0.1701], ["N", 0.0, 0.5, 0.1841], ["N", 0.1667, 0.8333, 0.1841], ["N", 0.0, 0.0, 0.1841], ["N", 0.1667, 0.3333, 0.1841], ["N", 0.3333, 0.6667, 0.1841], ["N", 0.3333, 0.1667, 0.1841], ["N", 0.5, 0.5, 0.1841], ["N", 0.6667, 0.8333, 0.1841], ["N", 0.5, 0.0, 0.1841], ["N", 0.6667, 0.3333, 0.1841], ["N", 0.8333, 0.6667, 0.1841], ["N", 0.8333, 0.1667, 0.1841], ["Ga", 0.0, 0.5, 0.2269], ["Ga", 0.1667, 0.8333, 0.2269], ["Ga", 0.0, 0.0, 0.2269], ["Ga", 0.1667, 0.3333, 0.2269], ["Ga", 0.3333, 0.6667, 0.2269], ["Ga", 0.3333, 0.1667, 0.2269], ["Ga", 0.5, 0.5, 0.2269], ["Ga", 0.6667, 0.8333, 0.2269], ["Ga", 0.5, 0.0, 0.2269], ["Ga", 0.6667, 0.3333, 0.2269], ["Ga", 0.8333, 0.6667, 0.2269], ["Ga", 0.8333, 0.1667, 0.2269], ["N", 0.1667, 0.6667, 0.2408], ["N", 0.3333, 1.0, 0.2408], ["N", 0.1667, 0.1667, 0.2408], ["N", 0.3333, 0.5, 0.2408], ["N", 0.5, 0.8333, 0.2408], ["N", 0.5, 0.3333, 0.2408], ["N", 0.6667, 0.6667, 0.2408], ["N", 0.8333, 1.0, 0.2408], ["N", 0.6667, 0.1667, 0.2408], ["N", 0.8333, 0.5, 0.2408], ["N", 0.0, 0.8333, 0.2408], ["N", 1.0, 0.3333, 0.2408], ["H", 0.3333, 1.0, 0.2631], ["H", 0.1667, 0.1667, 0.2631], ["H", 0.3333, 0.5, 0.2631], ["H", 0.5, 0.8333, 0.2631], ["H", 0.6667, 0.6667, 0.2631], ["H", 0.6667, 0.1667, 0.2631], ["H", 0.8333, 0.5, 0.2631], ["H", 0.0, 0.8333, 0.2631], ["H", 1.0, 0.3333, 0.2631], ["Al", 0.3483, 0.4965, 0.6664], ["Al", 0.8889, 0.2637, 0.852], ["O", 0.7585, 0.0715, 0.8542], ["O", 0.2387, 0.5267, 0.8065], ["Al", 0.8888, 0.521, 0.872], ["Al", 0.621, 0.2211, 0.6844], ["O", 0.0962, 0.18, 0.7014], ["O", 0.7537, 0.6891, 0.7996], ["O", 0.2282, 0.7589, 0.6984], ["Al", 0.6868, 0.6365, 0.8865], ["O", 0.2296, 0.2504, 0.9155], ["Mg", 0.8937, 0.0104, 0.8699], ["O", 0.4996, 0.2709, 0.8581], ["O", 0.6247, 0.9227, 0.757], ["O", 0.4292, 0.1431, 0.8052], ["O", 0.4982, 0.7689, 0.7028], ["Al", 0.1912, 0.3295, 0.8855], ["Al", 0.1734, 0.3486, 0.7187], ["Mg", 0.6555, 0.0213, 0.8919], ["O", 0.5634, 0.2104, 0.754], ["O", 0.9094, 0.1934, 0.6548], ["O", 0.5029, 0.2629, 0.7042], ["O", 0.2733, 0.7094, 0.8589], ["Al", 0.025, 0.0214, 0.8011], ["Al", 0.817, 0.005, 0.9455], ["O", 0.6688, 0.8629, 0.6497], ["Al", 0.4679, 0.4099, 0.8445], ["Al", 0.1448, 0.5739, 0.8811], ["O", 0.0123, 0.85, 0.702], ["O", 0.1733, 0.1937, 0.8031], ["O", 0.4971, 0.0005, 0.856], ["O", 0.8399, 0.6922, 0.6497], ["O", 0.7807, 0.1327, 0.9616], ["Al", 0.8416, 0.1523, 0.7858], ["Al", 0.3715, 0.7771, 0.6806], ["Mg", 0.2936, 0.208, 0.6925], ["Mg", 0.3723, 0.477, 0.7809], ["O", 0.2883, 0.1662, 0.9612], ["O", 0.2745, 0.709, 0.7647], ["Mg", 0.143, 0.3293, 0.826], ["O", 0.7498, 0.5156, 0.8951], ["Al", 0.4386, 0.077, 0.7281], ["Al", 0.3288, 0.8801, 0.8723], ["Mg", 0.5817, 0.6465, 0.7317], ["Al", 0.3006, 0.9862, 0.6639], ["O", 0.303, 0.3758, 0.8559], ["O", 0.0645, 0.4079, 0.7047], ["O", 0.3399, 0.4198, 0.7004], ["O", 0.3142, 0.945, 0.7503], ["Al", 0.8944, 0.7275, 0.7288], ["O", 0.9812, 0.0311, 0.9604], ["O", 0.98, 0.4875, 0.6531], ["Al", 0.6271, 0.3061, 0.8882], ["Al", 0.6466, 0.5128, 0.7904], ["O", 0.5128, 0.6716, 0.7701], ["O", 0.7757, 0.3323, 0.8658], ["Al", 0.1826, 0.8214, 0.7746], ["Mg", 0.1896, 0.4961, 0.9437], ["O", 0.5988, 0.6328, 0.9182], ["O", 0.7179, 0.4035, 0.798], ["O", 0.4402, 0.8401, 0.8084], ["Al", 0.2856, 0.1423, 0.7851], ["O", 0.0208, 0.4671, 0.8553], ["O", 0.6056, 0.5767, 0.8526], ["O", 0.3698, 0.6834, 0.9568], ["O", 0.8569, 0.5706, 0.7101], ["O", 0.9774, 0.9863, 0.6536], ["Al", 0.138, 0.1737, 0.9482], ["Al", 0.6694, 0.5749, 0.6655], ["O", 0.0267, 0.6055, 0.903], ["O", 0.6757, 0.8514, 0.8179], ["O", 0.1831, 0.7977, 0.9583], ["O", 0.5221, 0.329, 0.9145], ["Al", 0.1715, 0.8523, 0.7185], ["O", 0.6367, 0.1716, 0.9096], ["O", 0.3411, 0.6449, 0.6543], ["Al", 0.9433, 0.0856, 0.6799], ["O", 0.8286, 0.1947, 0.749], ["O", 0.9532, 0.9231, 0.8327], ["O", 0.1522, 0.3257, 0.9631], ["O", 0.2858, 0.8638, 0.9078], ["O", 0.5755, 0.1728, 0.6477], ["Mg", 0.6727, 0.4961, 0.938], ["O", 0.5923, 0.4916, 0.7528], ["Al", 0.6073, 0.223, 0.7909], ["O", 0.8675, 0.6431, 0.9565], ["O", 0.912, 0.6359, 0.8435], ["Mg", 0.9041, 0.3875, 0.7327], ["Al", 0.1605, 0.5278, 0.7706], ["Al", 0.9861, 0.839, 0.665], ["Al", 0.5442, 0.7367, 0.9353], ["Al", 0.6445, 0.1663, 0.9469], ["O", 0.5009, 0.5127, 0.6497], ["O", 0.1806, 0.3761, 0.6511], ["O", 0.3342, 0.2279, 0.7511], ["O", 0.4047, 0.9127, 0.6541], ["O", 0.6701, 0.3233, 0.962], ["O", 0.7811, 0.7744, 0.7458], ["O", 0.8812, 0.012, 0.7825], ["O", 0.574, 0.0673, 0.7085], ["Al", 0.5091, 0.3257, 0.7398], ["Al", 0.8526, 0.4816, 0.6788], ["O", 0.0297, 0.23, 0.8672], ["O", 0.6954, 0.4321, 0.659], ["O", 0.4755, 0.4207, 0.8061], ["O", 0.8275, 0.0284, 0.9093], ["O", 0.9883, 0.4816, 0.7699], ["Al", 0.4582, 0.7973, 0.7709], ["Al", 0.0259, 0.3667, 0.6679], ["O", 0.2509, 0.9633, 0.8529], ["O", 0.4845, 0.4542, 0.9605], ["O", 0.2121, 0.4176, 0.7539], ["O", 0.0352, 0.5146, 0.9596], ["Al", 0.7605, 0.7626, 0.8351], ["Al", 0.3719, 0.8576, 0.9382], ["Al", 0.7218, 0.8244, 0.7784], ["O", 0.79, 0.8037, 0.8734], ["O", 0.4882, 0.01, 0.9607], ["Al", 0.6122, 0.9687, 0.8278], ["O", 0.1379, 0.8555, 0.6494], ["O", 0.0498, 0.7606, 0.7481], ["O", 0.6829, 0.842, 0.9607], ["O", 0.292, 0.0223, 0.7013], ["Al", 0.659, 0.8292, 0.6856], ["O", 0.5169, 0.858, 0.9167], ["O", 0.7879, 0.993, 0.7016], ["Al", 0.7052, 0.0479, 0.7288], ["Al", 0.0244, 0.652, 0.9413], ["Mg", 0.0672, 0.8275, 0.8348], ["O", 0.9441, 0.2673, 0.8141], ["Al", 0.2768, 0.6958, 0.8198], ["O", 0.797, 0.3166, 0.6945], ["Al", 0.4152, 0.102, 0.8426], ["Mg", 0.9301, 0.5253, 0.8082], ["O", 0.2033, 0.4815, 0.9021], ["O", 0.6755, 0.6801, 0.6936], ["Al", 0.3941, 0.3085, 0.9367], ["O", 0.308, 0.1435, 0.6525], ["O", 0.672, 0.113, 0.8017], ["O", 0.1452, 0.9616, 0.7896], ["O", 0.1394, 0.7271, 0.8086]]}, "definitions": "The barrier for holes is the channel's valence edge less the insulator's, and that for electrons is the insulator's conduction edge less the channel's. By our own rule, the glass's valence edge passes over one filled level for every 20 anions, which in oxides usually puts it 0.2 to 0.7 eV under the highest, and with nitrogen can put it further. Its conduction edge passes over up to as many empty levels that are spread over fewer than ten atoms.", "run_times": ["r²SCAN and HSE06 on the channel's crystal (4 atoms): 11 s on 16 vCPUs (Intel Xeon).", "melt, quench and vibrations of the glass with PET-MAD, 6 runs (120 atoms): 1,024 to 1,135 s each on 4 vCPUs (Intel Xeon).", "r²SCAN relaxation of the glass in the DFT code, 6 runs (120 atoms): 125 to 513 s each on 16 vCPUs (AMD EPYC, Intel Xeon).", "levels of the glass in the DFT code, once with HSE06 and twice with dielectric-dependent PBE0, 6 runs (120 atoms): 179 to 343 s each on 16 vCPUs (AMD EPYC, Intel Xeon).", "melt and quench of the insulator on the channel with PET-MAD, 10 runs (309 atoms): 1,320 to 1,928 s each on 16 vCPUs (AMD EPYC).", "r²SCAN relaxation of the stack in the DFT code, 10 runs (399 atoms): 326 to 770 s each on 16 vCPUs (AMD EPYC, Intel Xeon)."]}